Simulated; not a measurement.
{"formula": "GdNpO4", "space_group": "P4/mmm", "property": "electric field gradients and quadrupole couplings", "method": {"name": "r²SCAN+U (U = 1 eV on Np)", "program": "dft", "known_error": "In our tests on 74 crystals, none a known magnet or with a U, 83 quadrupole couplings lay typically 10% from the measured ones, but small ones can be far off, and in four salts with nearly degenerate d orbitals Fe's Mössbauer splittings were mostly 1.6 to 3 times too large."}, "notes": ["The gradients are for atoms at rest. Vzz is the tensor's principal value of largest size. A coupling is the size of eQVzz/h, for the isotope's tabulated quadrupole moment Q (Stone, IAEA, INDC(NDS)-0833, 2021).", "Spin–orbit coupling is left out, which can move the gradients at and beside Gd and Np. In our tests it moved some heavy elements' by next to nothing, and Bi's in Bi₂Se₃ by over half.", "The gradient at Gd is less sure than the known error says: in our tests on three metals, Gd's was 0.4 to 1.6 times the measured one.", "The gradients are those of the magnetic state, whose order, uneven filling of the orbitals or slight distortion can give a site a gradient or an asymmetry that the structure's symmetry forbids. Where it makes a site's atoms differ, the largest is given. An NQR line leaves out the hyperfine field of that order, which would split it.", "The remaining notes are on the crystal's structure and ground state.", "The ground state's moments on neptunium are the spins alone, without the orbital moments that spin–orbit coupling brings. The real moments on neptunium, and their order, may be quite different, or they may vanish.", "With spin–orbit coupling a gap in r²SCAN+U is usually too narrow, so it needn't be nearer the real one than the gap without.", "r²SCAN+U can choose the wrong magnetic order, or give one to a crystal that really has none."], "caution": "The crystal's structure or ground state is in some doubt; see the notes after the results.", "values": {"sites": {"Gd": {"Vzz_1e21_V_per_m2": -5.0, "asymmetry": 0.0, "isotope": "155Gd", "quadrupole_coupling_size_MHz": 154, "highest_NQR_line_MHz": 76.8}, "Np": {"Vzz_1e21_V_per_m2": null}, "O": {"Vzz_1e21_V_per_m2": 2.32, "asymmetry": 0.51, "Vzz_axis": "at right angles to c", "isotope": "17O", "quadrupole_coupling_size_MHz": 1.43, "highest_NQR_line_MHz": 0.411}}}, "structure": {"cell": {"a": 3.78, "c": 5.404}, "sites": [["Gd", "1a", 0, 0, 0], ["Np", "1d", 0.5, 0.5, 0.5], ["O", "4i", 0, 0.5, 0.2655]], "relaxed_in": "r²SCAN+U (U = 1 eV on Np)", "starting_structure": "a calculated one, made by putting other elements into a structure from the Materials Project or the Crystallography Open Database and relaxing it with the learned potential PET-OMat"}, "ground_state": {"method": "r²SCAN+U", "program": "dft", "energy_above_hull_meV_per_atom": 7, "magnetic_order": "ferromagnetic"}, "notes_on_the_results": {"notes": ["In 10²¹ V/m², Vzz comes out as −10.6 (asymmetry 0.00) at Np. That isn't given as a value, since the f shell may be partly filled, and this calculation can't be relied on for which of its orbitals are filled.", "By Löwdin's projections, O's p orbital along the axis of Vzz holds 1.56 electrons, and the two across it 1.64 each on average. These counts move charge from anions to cations, so they compare only between sites with like neighbours, and to about 0.03 electron. In our tests an imbalance of under 0.2 electron followed the gradient poorly.", "The remaining notes are on the crystal's structure and ground state.", "The electrons with a U may settle in several states, and this is the lowest that a search found in this cell."]}, "run_times": {"this_property": ["r²SCAN+U single point with electric field gradients (6 atoms, 512 k-points, spin-polarised): 66 s on 4 vCPUs (Intel Xeon).", "r²SCAN+U single point (6 atoms, 512 k-points, spin-polarised): 17 s on 4 vCPUs (AMD EPYC).", "Together these used 5.5 vCPU-minutes."]}}